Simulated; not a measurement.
{"formula": "FeF2", "space_group": "P4_2/mnm", "property": "a first look at the mean thermal expansion and, from orthorhombic up, each axis's", "method": {"name": "quasi-harmonic phonons in a learned potential, starting from the crystal as relaxed in r²SCAN+U (U = 2.5 eV on Fe)", "program": "the learned potential PET-OMat", "settings": {"potential": "PET-OMat"}, "run_in": "PET-OMat", "by_quantity": ["bulk modulus: PET-OMat, Reuss's bound at 300 K, on a structure that the potential relaxed and DFT didn't", "Grüneisen parameter: PET-OMat, quasi-harmonic to first order, on a structure that the potential relaxed and DFT didn't, at 300 K", "heat capacity: PET-OMat, quasi-harmonic to first order, at constant pressure, on a structure that the potential relaxed and DFT didn't, at 300 K", "linear thermal expansion: PET-OMat, quasi-harmonic to first order, on a structure that the potential relaxed and DFT didn't, at 300 K; a mean over directions", "mean linear thermal expansion: PET-OMat, quasi-harmonic to first order, on a structure that the potential relaxed and DFT didn't; a mean over directions"], "in_general": "The potential, not DFT, relaxes the crystal, whose phonons are calculated with it pulled and pushed. Grüneisen's relation gives the expansion, at the volume of 0 K. A potential's phonons can change erratically with strain. Which axis expands most is often wrong. The potential gives the forces and stresses. Our own scripts relax the crystal and take its compliance and force constants by finite differences, phonopy interpolates those, and the scripts sum over the modes.", "caveats": ["This first-order formula was chosen here over the full quasi-harmonic one because it matched measured expansions better, and this crystal may have been among those compared."]}, "caution": "Some of these results are doubtful; see the notes after them.", "structure": {"cell": {"a": 4.704, "c": 3.322}, "sites": [["Fe", "2a", 0, 0, 0], ["F", "4f", 0.3007, 0.3007, 0]], "relaxed_in": "r²SCAN+U (U = 2.5 eV on Fe)", "starting_structure": "a measured one from the Crystallography Open Database"}, "values": {"mean_linear_thermal_expansion_at_300_K_by_a_learned_potential_in_10⁻⁶/K": 9.0, "mean_linear_thermal_expansion_from_300_to_1000_K_by_a_learned_potential_in_10⁻⁶/K": 10.7, "mean_Grüneisen_parameter_at_300_K_by_a_learned_potential": 0.84, "thermal_pressure_coefficient_at_300_K_by_a_learned_potential_in_MPa/K": 2.37, "Reuss_bulk_modulus_at_300_K_by_a_learned_potential_in_GPa": "85.9 (and 92.4 at 0 K without vibrations)", "heat_capacity_at_constant_pressure_at_300_K_by_a_learned_potential_in_J/(K·mol_of_atoms)": 22.1, "thermal_expansion_along_a_at_300_K_by_a_learned_potential_in_10⁻⁶/K": 10.8, "thermal_expansion_along_b_at_300_K_by_a_learned_potential_in_10⁻⁶/K": 10.8, "thermal_expansion_along_c_at_300_K_by_a_learned_potential_in_10⁻⁶/K": 5.5}, "notes_on_the_results": {"notes": ["Thermal expansion, quasi-harmonic to first order, in the learned potential PET-OMat, which learned PBE. The potential itself relaxed the crystal, to 12.80 Å³ per atom, and every value here is for that structure, which DFT didn't relax. The phonons are on a dense mesh, with the crystal pulled and pushed a little. The axes are those of its cell in P4_2/mnm, with a = 4.81 and c = 3.32 Å. The values along them are very unsure: the length of our pulls alone can part two equivalent directions by 10 × 10⁻⁶/K, as it did when hcp Zr was treated as orthorhombic. It leaves out electrons, spins, defects, melting and other changes of phase, and any anharmonicity beyond the modes' shift with strain. PET-OMat learned the oxides and fluorides of Fe with a Hubbard U. PET-OMat takes no spins as input, and learned mostly from parallel ones.", "At 300 K the mean linear coefficient is 9.0 × 10⁻⁶/K: 10.8 across c and 5.5 along c. The mean coefficient is 1.3 at 100 K, 6.7 at 200 K, 10.0 at 400 K, 10.6 at 500 K, 11.0 at 700 K, 11.3 at 1000 K and 11.4 at 1300 K, and averages 10.7 from 300 to 1000 K. The modes and the stiffness are kept as at 0 K, so a real crystal's coefficient usually rises further when hot.", "At 300 K the coefficient is the mean Grüneisen parameter, 0.84, times the heat capacity, 2.82 J/(K cm³), over three times the bulk modulus, 87.8 GPa by Reuss's bound, all at the volume that zero-point motion gives at 0 K. The first two multiply to the thermal pressure coefficient, by which the pressure rises at fixed volume: 2.37 MPa/K.", "The lowest third of the modes, at 127 cm⁻¹ on average and with 56% of their kinetic energy on F, have a Grüneisen parameter of −0.55, and add −2.2 × 10⁻⁶/K to the mean coefficient. For the middle third (236 cm⁻¹, 61% on F) those are 1.14 and 4.2, and for the highest (374 cm⁻¹, 83% on F) 2.25 and 7.0.", "Modes with a negative Grüneisen parameter, which stiffen as the crystal swells, take 2.7 × 10⁻⁶/K from the mean coefficient, which is 23% of what the rest adds. They lie at 121 cm⁻¹ on average, with 69% of their kinetic energy on F.", "If the cell were held, the thermal pressure would grow by 2.39 across c and 2.31 along c, in MPa/K. The compliances that turn that into strain, at the volume of 0 K, are S₁₁ + S₁₂ = 8.77, S₁₃ = −4.41 and S₃₃ = 11.5 per TPa.", "Zero-point motion changes the static crystal's volume by +0.92%, and warming to 300 K by a further +0.37%. That takes the bulk modulus from the static crystal's 92.4 GPa to 85.9. The heat capacity at 300 K is 21.9 J/(K·mol of atoms) at constant volume, and 22.1 at constant pressure."], "on_the_method": {"caveats": ["The phonons are on a dense mesh, with the crystal pulled and pushed a little. The axes are those of its cell in P4_2/mnm, with a = 4.81 and c = 3.32 Å. The values along them are very unsure: the length of our pulls alone can part two equivalent directions by 10 × 10⁻⁶/K, as it did when hcp Zr was treated as orthorhombic. It leaves out electrons, spins, defects, melting and other changes of phase, and any anharmonicity beyond the modes' shift with strain."]}}, "run_times": {"this_calculation": ["The learned potential PET-OMat, relaxation (6 atoms): 9 s on 4 vCPUs (AMD EPYC).", "The learned potential PET-OMat, relaxation, and quasi-harmonic phonons in supercells (6-atom unit cell): 68 s on 4 vCPUs (AMD EPYC).", "Together these used 5.1 vCPU-minutes."]}}